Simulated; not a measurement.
{"material": "amorphous La₀.₈Sm₀.₂O₁.₅ on 4H-SiC", "family": "amorphous insulators on GaN and silicon carbide", "design": {"channel": "4H-SiC", "host": "La", "guest": "Sm", "share": 0.2, "nitrogen": 0}, "what": "one cell of amorphous La₀.₈Sm₀.₂O₁.₅", "formula": "La29Sm7O54", "method": "Quenched from the melt with the learned potential PET-MAD, which also gave the vibrations, and relaxed with its cell in r²SCAN (our DFT code). The gap with vibrations is from one snapshot, so its difference from the gap at rest is noisy. A gap is at Γ. It passes over one filled level for every 20 anions, and up to as many empty ones that are spread over fewer than ten atoms. The optical permittivity is from r²SCAN in VASP.", "check_against_measurements": {"summary": "Barriers for holes were compared with 18 photoemission values from three groups, mostly of simple oxides on GaN. A change of insulator within one group's values was 0.63 eV off, against 1.03 eV for predicting no change, but among the metal oxides alone it was hardly better than predicting no change. Barriers for electrons failed the same check (1.6 eV off, no better than no change), and oxynitrides, the interface's own dipole and the other properties are unchecked.", "properties": {"barrier for holes": {"bar": "missed, with an error in a change of 0.63 eV, where 0.5 was allowed and predicting no change gives 1.03", "least_change_taken_as_resolved": "0.65 eV"}}, "failed": {"barrier for electrons": "an error in a change of 1.63 eV, against a bar of 0.50 and 1.60 for predicting no change"}}, "known_limit": "Against 12 measured cases on GaN and SiC, ten of this method's conduction edges were within about 0.8 eV, as often high as low. MgO's was about 3 eV too low, and that of an oxide of Al and Ti 1.5 eV too high. So a change in the barrier for electrons between insulators was no better than predicting none. Where our DFT code holds a lanthanide's 4f shell in the core, it uses pslibrary's PAW files with an added f projector. That projector was set by agreement with VASP, so a repeat in VASP isn't wholly independent.", "caveats": ["The learned potential treated Sm as Y. DFT has Sm with its 4f shell in the core, so the edges leave out any 4f levels.", "By our own rule, a cell is partly crystallised if its cations' strongest Bragg peak is over half a perfect crystal's. Glassy ones have 0.15 to 0.4 of it, and some lie between.", "The hybrid's gaps of these glasses can miss those of real films by about 2 eV either way. Silica's is 9.9 eV against a measured 8.9 (Afanas'ev and Stesmans, 2000), and MgO's barriers on GaN are 2.3 eV for holes and 0.1 for electrons, against a measured 1.2 and 2.8 (Supardan and colleagues, 2019)."], "quench_ps": 13.8, "partly_crystallised": false, "density_g_cm3": 6.507, "optical_permittivity_zz": 4.327, "gap_ev": {"r2scan": 3.942, "hse06": 4.936, "dielectric_dependent_pbe0": 5.507, "dielectric_dependent_pbe0_with_vibrations": 5.275}, "cations": {"La": {"anions_around": 6.31, "median_bond_angstrom": 2.453}, "Sm": {"anions_around": 6.0, "median_bond_angstrom": 2.36}}, "largest_force_left_ev_angstrom": 0.019, "structure_from_learned_potential": {"lattice_angstrom": [[11.396, 0.0, 0.0], [0.0, 11.396, 0.0], [0.0, 0.0, 11.396]], "sites_fractional": [["La", 0.2737, 0.9666, 0.5868], ["La", 0.0941, 0.6106, 0.072], ["O", 0.6339, 0.1182, 0.5988], ["O", 0.6796, 0.5417, 0.9266], ["La", 0.9726, 0.4574, 0.7385], ["O", 0.1336, 0.7571, 0.917], ["La", 0.1442, 0.6829, 0.4953], ["O", 0.6473, 0.6746, 0.3797], ["La", 0.6144, 0.4712, 0.3337], ["Sm", 0.5172, 0.2107, 0.4633], ["O", 0.6696, 0.7346, 0.0831], ["O", 0.917, 0.6834, 0.3957], ["La", 0.286, 0.4265, 0.2707], ["Sm", 0.5466, 0.8154, 0.7774], ["O", 0.6901, 0.2941, 0.4172], ["O", 0.4332, 0.3832, 0.4122], ["O", 0.9396, 0.5444, 0.9378], ["La", 0.8094, 0.7091, 0.9363], ["O", 0.9346, 0.756, 0.1162], ["O", 0.9955, 0.6328, 0.6528], ["Sm", 0.7976, 0.115, 0.9162], ["O", 0.6611, 0.248, 0.8868], ["O", 0.1761, 0.166, 0.6043], ["O", 0.2256, 0.8918, 0.1381], ["O", 0.2868, 0.5497, 0.9931], ["O", 0.472, 0.632, 0.7498], ["O", 0.7112, 0.0988, 0.0857], ["O", 0.4616, 0.2839, 0.646], ["Sm", 0.0468, 0.2202, 0.1354], ["O", 0.9211, 0.2885, 0.2671], ["La", 0.2928, 0.9349, 0.9309], ["La", 0.2772, 0.3528, 0.5954], ["Sm", 0.3213, 0.7529, 0.2487], ["La", 0.8055, 0.4147, 0.0379], ["O", 0.7416, 0.7579, 0.757], ["La", 0.5074, 0.5933, 0.0393], ["O", 0.1538, 0.9834, 0.7746], ["O", 0.4443, 0.344, 0.8992], ["O", 0.6291, 0.522, 0.569], ["Sm", 0.7924, 0.2579, 0.5806], ["O", 0.4508, 0.791, 0.9511], ["La", 0.0584, 0.198, 0.4389], ["La", 0.5439, 0.2419, 0.0708], ["O", 0.6129, 0.4204, 0.1348], ["O", 0.965, 0.0465, 0.2136], ["O", 0.356, 0.2802, 0.141], ["La", 0.4659, 0.6345, 0.5355], ["La", 0.3374, 0.0771, 0.2264], ["O", 0.1241, 0.8917, 0.465], ["O", 0.8203, 0.5245, 0.2147], ["O", 0.2142, 0.7753, 0.6691], ["O", 0.9461, 0.3613, 0.5298], ["O", 0.1576, 0.3931, 0.4247], ["O", 0.4318, 0.59, 0.2306], ["O", 0.1602, 0.366, 0.78], ["La", 0.0274, 0.8262, 0.748], ["O", 0.1687, 0.624, 0.2791], ["O", 0.5506, 0.1331, 0.2753], ["La", 0.7633, 0.974, 0.6645], ["La", 0.7778, 0.6717, 0.5644], ["Sm", 0.7825, 0.7144, 0.2451], ["La", 0.03, 0.926, 0.0672], ["O", 0.8905, 0.8536, 0.5781], ["O", 0.9103, 0.9372, 0.8967], ["O", 0.9281, 0.2463, 0.9754], ["O", 0.1108, 0.4092, 0.1306], ["O", 0.8722, 0.0963, 0.469], ["O", 0.1589, 0.1287, 0.9898], ["La", 0.9441, 0.9089, 0.3889], ["O", 0.1775, 0.183, 0.2801], ["La", 0.7689, 0.1372, 0.2823], ["O", 0.4614, 0.8862, 0.2242], ["La", 0.0708, 0.1597, 0.7959], ["O", 0.3986, 0.0529, 0.443], ["O", 0.8752, 0.1381, 0.7271], ["O", 0.2804, 0.5556, 0.5996], ["O", 0.4109, 0.9586, 0.7522], ["La", 0.5545, 0.9038, 0.4006], ["La", 0.5893, 0.9281, 0.073], ["La", 0.2751, 0.631, 0.7975], ["La", 0.596, 0.4388, 0.7643], ["O", 0.6484, 0.9818, 0.8465], ["La", 0.9718, 0.47, 0.3442], ["O", 0.7884, 0.3963, 0.7196], ["O", 0.3533, 0.7759, 0.4337], ["O", 0.5862, 0.8126, 0.5833], ["O", 0.7401, 0.9097, 0.3017], ["La", 0.511, 0.1396, 0.7848], ["O", 0.4371, 0.0617, 0.0112], ["La", 0.2616, 0.3413, 0.9677]]}, "structure_after_r2scan": {"lattice_angstrom": [[11.817, -0.028, -0.032], [-0.028, 11.204, 0.216], [-0.032, 0.216, 11.462]], "sites_fractional": [["La", 0.2633, 0.9462, 0.5863], ["La", 0.1003, 0.6156, 0.0704], ["O", 0.6409, 0.1219, 0.6017], ["O", 0.6766, 0.572, 0.932], ["La", 0.9907, 0.4474, 0.8038], ["O", 0.1412, 0.7838, 0.9537], ["La", 0.1526, 0.636, 0.5207], ["O", 0.616, 0.6614, 0.364], ["La", 0.6495, 0.4561, 0.3338], ["Sm", 0.5123, 0.2022, 0.4629], ["O", 0.662, 0.7624, 0.0882], ["O", 0.8985, 0.691, 0.4165], ["La", 0.2708, 0.4169, 0.2742], ["Sm", 0.5693, 0.8087, 0.7657], ["O", 0.6867, 0.2691, 0.4054], ["O", 0.4387, 0.3916, 0.4038], ["O", 0.9313, 0.565, 0.9649], ["La", 0.808, 0.7351, 0.9542], ["O", 0.9277, 0.7717, 0.1294], ["O", 0.0045, 0.6074, 0.6605], ["Sm", 0.7951, 0.1294, 0.9075], ["O", 0.6388, 0.2579, 0.8757], ["O", 0.1539, 0.1394, 0.5835], ["O", 0.2267, 0.9196, 0.1467], ["O", 0.1712, 0.5278, 0.8988], ["O", 0.5071, 0.6246, 0.7138], ["O", 0.7116, 0.1227, 0.0852], ["O", 0.4402, 0.2589, 0.646], ["Sm", 0.0403, 0.2291, 0.1303], ["O", 0.8981, 0.314, 0.2296], ["La", 0.3031, 0.9234, 0.9363], ["La", 0.2615, 0.3236, 0.6039], ["Sm", 0.2878, 0.7643, 0.2714], ["La", 0.8016, 0.4238, 0.0572], ["O", 0.8162, 0.7615, 0.7549], ["La", 0.5103, 0.6084, 0.0597], ["O", 0.1838, 0.9678, 0.7802], ["O", 0.4285, 0.4545, 0.9181], ["O", 0.6523, 0.4714, 0.5604], ["Sm", 0.7711, 0.2958, 0.5914], ["O", 0.4361, 0.7594, 0.9235], ["La", 0.0346, 0.209, 0.4392], ["La", 0.5322, 0.2504, 0.0725], ["O", 0.6093, 0.4251, 0.1378], ["O", 0.9693, 0.0515, 0.2305], ["O", 0.3476, 0.2787, 0.1349], ["La", 0.4746, 0.5732, 0.5204], ["La", 0.3255, 0.0818, 0.2399], ["O", 0.1652, 0.8512, 0.4189], ["O", 0.805, 0.5428, 0.2219], ["O", 0.2104, 0.7525, 0.6726], ["O", 0.9116, 0.3752, 0.4881], ["O", 0.1478, 0.4062, 0.4464], ["O", 0.3396, 0.5997, 0.1656], ["O", 0.154, 0.3128, 0.7762], ["La", 0.0391, 0.7963, 0.7687], ["O", 0.1378, 0.6143, 0.2945], ["O", 0.5285, 0.1332, 0.2516], ["La", 0.7958, 0.9765, 0.6417], ["La", 0.805, 0.6326, 0.6006], ["Sm", 0.7702, 0.7386, 0.2593], ["La", 0.0382, 0.9368, 0.0731], ["O", 0.9834, 0.8979, 0.6012], ["O", 0.9335, 0.9682, 0.8972], ["O", 0.9207, 0.2813, 0.962], ["O", 0.1303, 0.409, 0.1178], ["O", 0.874, 0.0727, 0.4616], ["O", 0.1414, 0.1313, 0.9887], ["La", 0.9818, 0.8949, 0.4013], ["O", 0.1695, 0.2077, 0.2913], ["La", 0.7732, 0.128, 0.2845], ["O", 0.4466, 0.8806, 0.2292], ["La", 0.0645, 0.1238, 0.7887], ["O", 0.3927, 0.0402, 0.4437], ["O", 0.8706, 0.1651, 0.7182], ["O", 0.2974, 0.5276, 0.6187], ["O", 0.4286, 0.934, 0.7234], ["La", 0.5394, 0.8752, 0.4162], ["La", 0.5834, 0.9515, 0.1044], ["La", 0.319, 0.6261, 0.8003], ["La", 0.6056, 0.4528, 0.7897], ["O", 0.6704, 0.9738, 0.8376], ["La", 0.9677, 0.4952, 0.3345], ["O", 0.8063, 0.4477, 0.7317], ["O", 0.3801, 0.7409, 0.4475], ["O", 0.6543, 0.8238, 0.584], ["O", 0.6998, 0.9245, 0.2912], ["La", 0.5218, 0.1151, 0.7713], ["O", 0.4448, 0.0705, 0.9816], ["La", 0.2555, 0.3444, 0.9591]]}, "run_times": ["r²SCAN and HSE06 on the channel's crystal in our DFT code (8 atoms): 8 s on 16 vCPUs (Intel Xeon).", "melt, quench and vibrations of the glass with PET-MAD, 6 runs (90 atoms): 1,674 to 1,742 s each on 4 vCPUs (AMD EPYC).", "r²SCAN relaxation of the glass in our DFT code, 6 runs (90 atoms): 443 to 1,576 s each on 16 vCPUs (AMD EPYC, Intel Xeon).", "levels of the glass in our DFT code, once with HSE06 and twice with dielectric-dependent PBE0, 6 runs (90 atoms): 306 to 807 s each on 16 vCPUs (AMD EPYC, Intel Xeon).", "melt and quench of the insulator on the channel with PET-MAD, 10 runs (265 atoms): 685 to 6,556 s each on 16 vCPUs (AMD EPYC, Intel Xeon).", "r²SCAN relaxation of the stack in our DFT code, 10 runs (361 atoms): 287 to 1,884 s each on 16 vCPUs (AMD EPYC, Intel Xeon)."]}